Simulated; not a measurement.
{"formula": "Cu2MgGeTe4", "space_group": "I-42m", "property": "Seebeck coefficient against doping and temperature", "of": {"carriers": "electrons"}, "method": {"name": "Boltzmann equation at a constant relaxation time, on HSE06's bands with spin–orbit coupling, as our own script fitted them to its levels and r²SCAN's", "program": "Our DFT code and BoltzTraP2 26.3.1", "known_error": "In our tests on 16 doped crystals with gaps under 1 eV in r²SCAN, it missed 66 measured coefficients by 20 μV/K in the median, and nine in ten by under 70."}, "notes": ["BoltzTraP2 interpolated the bands from 154 k-points that symmetry leaves distinct, and misses further points near the edges by about 1 meV.", "Each mass is that of one parabolic band with as many electrons and the same conductivity or Seebeck coefficient. Those are of the electrons alone, and count the undoped crystal's own among them.", "The values without an axis are for grains of all orientations side by side.", "While one sign of carrier conducts, the coefficient depends on how the relaxation time changes with energy, and not on its length. The second set of values has scattering in proportion to the density of states, which in doped crystals missed measurements by more, nearly always falling short, and sometimes had the wrong sign.", "The highest power factor is sought among the dopings of 10¹⁷ to 10²¹ per cm³ that give the coefficient the carriers' own sign, and leave the Fermi level within 0.5 eV of the gap.", "Doping only moves the Fermi level in the static crystal's bands, which is crude at 10²¹ per cm³. Phonon drag and polarons are left out, and whether the crystal can be so doped or so heated isn't calculated.", "The remaining notes are on the crystal's structure and ground state.", "The ground state's two gaps alone don't show whether spin–orbit coupling has inverted the bands.", "r²SCAN+rVV10 puts Cu's and Ag's filled d levels too high, so such a compound's gap is typically 0.6 to 1.1 eV too narrow, and can close.", "With spin–orbit coupling a gap in r²SCAN+rVV10 is usually too narrow, unless the bands are inverted, so it needn't be nearer the real one than the gap without."], "caution": "Some of these results are doubtful; see the notes after them.", "structure": {"cell": {"a": 6.142, "c": 11.887}, "sites": [["Cu", "4d", 0, 0.5, 0.25], ["Mg", "2a", 0, 0, 0], ["Ge", "2b", 0, 0, 0.5], ["Te", "8i", 0.2379, 0.2379, 0.3636]], "relaxed_in": "r²SCAN+rVV10", "starting_structure": "a calculated one from the Alexandria database"}, "values": {"net_doping_per_cm3": [1e+18, 1e+19, 1e+20, 1e+21], "seebeck_coefficient_microvolt_per_K": {"300 K": [-414, -223, -79, -33], "600 K": [-514, -320, -150, -64], "900 K": [-273, -384, -210, -88]}, "seebeck_coefficient_with_scattering_by_density_of_states_microvolt_per_K": {"300 K": [-361, -170, -30, 8], "600 K": [-442, -248, -72, 21], "900 K": [-252, -298, -118, 12]}, "seebeck_coefficient_by_axis_microvolt_per_K": {"a": {"300 K": [-417, -225, -82, -36], "600 K": [-520, -326, -157, -69], "900 K": [-314, -394, -220, -94]}, "c": {"300 K": [-408, -217, -70, -13], "600 K": [-497, -304, -126, -32], "900 K": [-158, -350, -175, -50]}}, "conductivity_over_relaxation_time_1e18_per_ohm_m_s": {"300 K": [0.082, 0.82, 7.2, 33], "600 K": [0.072, 0.7, 6.2, 31], "900 K": [0.1, 0.56, 5.0, 28]}, "conductivity_over_relaxation_time_by_axis_1e18_per_ohm_m_s": {"a": {"300 K": [0.088, 0.88, 8.0, 43], "600 K": [0.079, 0.78, 7.0, 40], "900 K": [0.12, 0.64, 5.8, 36]}, "c": {"300 K": [0.07, 0.69, 5.7, 13], "600 K": [0.057, 0.55, 4.5, 13], "900 K": [0.083, 0.4, 3.3, 12]}}, "undoped_seebeck_coefficient_microvolt_per_K": {"600 K": -63, "900 K": 0}, "undoped_seebeck_coefficient_with_scattering_by_density_of_states_microvolt_per_K": {"600 K": -133, "900 K": -35}, "undoped_seebeck_coefficient_by_axis_microvolt_per_K": {"a": {"600 K": -119, "900 K": -54}, "c": {"600 K": 65, "900 K": 131}}, "undoped_conductivity_over_relaxation_time_1e18_per_ohm_m_s": {"600 K": 0.0049, "900 K": 0.088}, "undoped_conductivity_over_relaxation_time_by_axis_1e18_per_ohm_m_s": {"a": {"600 K": 0.0051, "900 K": 0.094}, "c": {"600 K": 0.0045, "900 K": 0.078}}, "undoped_carriers_of_each_sign_per_cm3": {"600 K": 3.7e+16, "900 K": 8e+17}, "fermi_level_above_the_conduction_band_bottom_eV": {"300 K": [-0.06, 0.01, 0.13, 0.36], "600 K": [-0.18, -0.06, 0.1, 0.34], "900 K": [-0.31, -0.16, 0.04, 0.31]}, "conductivity_mass_in_electron_masses": {"300 K": [0.34, 0.34, 0.39, 0.85], "600 K": [0.39, 0.4, 0.46, 0.9], "900 K": [0.5, 0.51, 0.57, 0.99]}, "seebeck_mass_in_electron_masses": {"300 K": [0.54, 0.54, 0.59, 1.1], "600 K": [0.59, 0.6, 0.65, 1.1], "900 K": [0.7, 0.7, 0.75, 1.0]}, "highest_power_factor_over_relaxation_time_1e10_W_per_m_K2_s": {"300 K": 5.0, "600 K": 14, "900 K": 25}, "doping_at_that_power_factor_per_cm3": {"300 K": 4e+19, "600 K": 1e+20, "900 K": 3e+20}, "seebeck_coefficient_at_that_power_factor_microvolt_per_K": {"300 K": -126, "600 K": -128, "900 K": -138}, "gap_of_these_bands_eV": 0.71}, "ground_state": {"method": "r²SCAN+rVV10", "program": "our DFT code", "energy_above_hull_meV_per_atom": 31, "magnetic_order": "none"}, "repeats": [{"of": "Boltzmann transport at a constant relaxation time", "report": ["VASP repeated HSE06, without spin–orbit coupling and on a coarser k-mesh, at 26 of the fit's k-points, chiefly those near the carriers' band edges. Its levels near the edges there differ from our DFT code's by up to 26 meV, and the fit was made again with those differences added. What the finer mesh and the coupling do to the bands is still our DFT code's, and is unchecked. The interpolation, the sums and what is assumed of the scattering are the same for both codes.", "The bands then have a gap of 0.69 eV.", "At the same dopings, the Seebeck coefficients in μV/K are −416, −224, −78 and −33 at 300 K; −513, −320, −148 and −63 at 600 K; −256, −381, −208 and −87 at 900 K.", "Undoped, the coefficient is −64 at 600 K; −2 at 900 K.", "The doped conductivities over the relaxation time, in 10¹⁸/(Ω m s), are 0.083, 0.83, 7.4 and 33 at 300 K; 0.073, 0.72, 6.3 and 31 at 600 K; 0.11, 0.57, 5.0 and 28 at 900 K."], "run_times": {"this_calculation": ["Our DFT code, HSE06 single point with band energies, 5 runs (8 atoms, 16 k-points): from 21 s to 25 s (both of those: bands at 5 k-points) on 16 vCPUs (AMD EPYC), summing to 2.0 min.", "BoltzTraP2, band interpolation and Boltzmann transport (8 atoms, 8 bands, 154 irreducible k-points): 9 s on 4 vCPUs (AMD EPYC).", "BoltzTraP2, band interpolation and search for valleys (8 atoms, 8 bands, 154 irreducible k-points): 9 s on 4 vCPUs (AMD EPYC)."]}}], "notes_on_the_results": {"notes": ["The bands are r²SCAN's, corrected by a fit to HSE06's own levels at 35 k-points. Near the edges the fit misses a point that is left out of it by about 6 meV, on average.", "The bands have a gap of 0.71 eV, against a gap of 0.23 eV in r²SCAN with spin–orbit coupling. HSE06 was made self-consistent on a thin k-mesh, which can widen a narrow gap by about 0.05 eV.", "Within 0.3 eV of their bottom, the conduction bands have minima at the zone-boundary point k = (0.5, 0.5, 0) (2 valleys), at Γ (one valley, 0.06 eV higher) and at the zone-boundary point k = (0, 0, 1) (one valley, 0.27 eV higher). Here k is in the reciprocal axes of the conventional cell. Valleys with a barrier of under 15 meV between them count as one.", "The undoped crystal's own electrons and holes change the coefficient by 10 μV/K or more up to 10¹⁸ per cm³ at 900 K, and the second set's often at heavier doping and lower temperature too. Those values hang on the gap, and on giving electrons and holes the same relaxation time.", "The undoped values hang on the gap, and the coefficient above all on the assumption that electrons and holes have the same relaxation time. At 600 K they hold only for a perfect crystal, since a real one's defects can outnumber so few carriers. At 300 K the gap is too wide for the sums to give them."]}, "run_times": {"this_property": ["Our DFT code, r²SCAN single point, 2 runs (8 atoms): 12 s (75 k-points) and 17 s (200 k-points) on 4 vCPUs (Intel Xeon 6975P-C).", "Our DFT code, r²SCAN single point with band energies, 2 runs (8 atoms, 5×5×5 k-mesh): 22 s (bands at 7 k-points) and 72 s (bands at 70 k-points) on 4 vCPUs.", "Our DFT code, r²SCAN+SOC single point with band energies, 3 runs (8 atoms, 75 k-points): from 22 s (bands at 27 k-points) to 46 s (bands at 80 k-points) on 16 vCPUs (AMD EPYC), summing to 1.7 min.", "Our DFT code, r²SCAN+SOC single point with band energies, 4 runs (8 atoms, 75 k-points): from 32 s (bands at 2 k-points) to 42 s (bands at 8 k-points) on 4 vCPUs (AMD EPYC), summing to 2.4 min.", "Our DFT code, HSE06+SOC single point with band energies, 2 runs (8 atoms, 16 k-points, light settings): 3.1 min (bands at 12 k-points) and 4.4 min (bands at 18 k-points) on 16 vCPUs (AMD EPYC).", "BoltzTraP2, band interpolation and Boltzmann transport (8 atoms, 8 bands, 154 irreducible k-points): 9 s on 4 vCPUs (Intel Xeon).", "BoltzTraP2, band interpolation and search for valleys (8 atoms, 8 bands, 154 irreducible k-points): 9 s on 4 vCPUs (Intel Xeon)."]}}